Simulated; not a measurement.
{"formula": "LiAg2MnCl6", "space_group": "P1", "property": "band gap", "method": {"name": "HSE06, without phonons or spin–orbit coupling", "program": "our DFT code", "known_error": "In our tests on 44 magnetic insulators of 3d metals, HSE06 missed the measured gap, mostly an edge of absorption, by 0.7 eV on average, and was usually too wide."}, "notes": ["The least direct gap is taken within one spin.", "HSE06's band edges were sought on its k-mesh, at points where the ground state's bands lie at or near their edges, and where its own levels pointed to a narrower gap. So a place that symmetry doesn't fix is usually taken from those bands, and is only rough.", "HSE06 can hold up moments and open a false gap in a compound that is really a metal, as many with one d electron or a mixed valence are.", "Coordinates of k are in the reciprocal axes of the conventional cell.", "The remaining notes are on the crystal's structure and ground state.", "r²SCAN+U can choose the wrong magnetic order, or give one to a crystal that really has none."], "values": {"band_gap_eV": 0.92, "gap_type": "indirect", "valence_top_at": "near k = (0.24, −0.18, 0.37)", "conduction_bottom_at": "near k = (0.27, 0.38, 0.4)", "least_direct_gap_eV": 0.96, "least_direct_gap_at": "zone-boundary point k = (0.5, 0, 0)", "sizes_of_the_largest_moments_within_atomic_spheres_μB": {"Mn": 4.43, "Ag": 0.39, "Cl": 0.13}}, "structure": {"cell": {"a": 6.52, "b": 6.53, "c": 6.607, "alpha": 68.64, "beta": 63.42, "gamma": 75.32}, "sites": [["Li", "1a", 0, 0, 0], ["Ag", "1a", 0.3252, 0.3533, 0.1768], ["Ag", "1a", 0.971, 0.6624, 0.7242], ["Mn", "1a", 0.6466, 0.3431, 0.5407], ["Cl", "1a", 0.3455, 0.129, 0.929], ["Cl", "1a", 0.342, 0.5889, 0.3918], ["Cl", "1a", 0.5983, 0.6161, 0.7336], ["Cl", "1a", 0.6588, 0.1296, 0.2846], ["Cl", "1a", 0.9773, 0.104, 0.6233], ["Cl", "1a", 0.965, 0.5949, 0.138]], "relaxed_in": "r²SCAN+U (U = 1.7 eV on Mn)", "starting_structure": "a calculated one from the Alexandria database"}, "ground_state": {"method": "r²SCAN+U", "program": "our DFT code", "energy_above_hull_meV_per_atom": 42, "band_gap_eV": 0.28, "magnetic_order": "ferrimagnetic"}, "repeats": [{"of": "a hybrid functional", "report": ["VASP repeated HSE06 on the ground state's structure, at the same band edges, and found a gap of 0.93 eV. It ran on a coarse k-mesh. Its gap is corrected by the change in our DFT code's from that mesh to a finer one, which is under 0.01 eV and is included in that figure.", "Moments in HSE06: Ag1 0.40 (0.34 before), Mn 4.43 (4.40 before) μB, with a net moment of 4.00 μB per formula unit."], "run_times": {"this_calculation": ["Our DFT code, HSE06 single point with band energies (10 atoms, 18 k-points, bands at 3 k-points, spin-polarised): 51 s on 16 vCPUs (Intel Xeon)."]}}], "notes_on_the_results": {"notes": ["Both edges belong to the majority spin."]}, "run_times": {"this_property": ["Our DFT code, HSE06 single point with band energies, 3 runs (10 atoms, 36 k-points, spin-polarised): from 70 s to 96 s (both of those: bands at 12 k-points) on 16 vCPUs (Intel Xeon), summing to 4.0 min.", "Our DFT code, PBEsol+U single point, 2 runs (10 atoms, 18 k-points, spin-polarised): 12 to 16 s each on 4 vCPUs (Intel Xeon).", "Our DFT code, PBEsol+U search for the lowest filling of the orbitals (10 atoms, 18 k-points, spin-polarised, light settings): 22 s on 4 vCPUs (Intel Xeon).", "Together these used 67 vCPU-minutes."]}}